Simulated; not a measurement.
{"formula": "Y4PdPt3", "space_group": "Pm", "property": "orbital make-up of the electronic states", "method": {"name": "r²SCAN, with Löwdin's projections of the states", "program": "our DFT code", "known_error": "In our tests on 61 crystals, our DFT code and VASP agreed within 0.05 eV on a centre and 1 point on a share nine times in ten, but another choice of orbitals often changes a share by 10 to 60% of itself, and typically moves a centre by 0.1 eV, or by 0.3 for an early metal's d and 0.7 for a metal's p."}, "notes": ["Our DFT code projects the states on free atoms' orbitals, made orthogonal by Löwdin's method, and our own script averages over energy, so counts and shares are approximate.", "A shell's centre is the mean energy of the middle 80% of its filled states, over all its element's atoms, and its marks are the means around their 10% and 90% points. Its count includes its share of the bonds, so a formally empty shell has one too.", "Energies are from the Fermi level, and states are counted down to −12 eV, or −17 for Y 4d. A shell may have gaps between its marks, so its centre is a mean and needn't be a level. Weight in a distant band can pull a mark far out, and the centre too.", "Densities of states are of both spins, and are converged to about 5%, except beside narrow peaks and in dips. Those at the Fermi level are averaged over about 0.1 eV, so beside a steep edge they take in its tail.", "The rest of the states lies in shells that aren't named, such as most elements' outer s, or in no orbital, as between the atoms. Most metals' empty p shells aren't projected on, so their neighbours' counts and shares take in part of that weight.", "The d shell of Y is wide enough to take in part of the neighbours' states, so its weight in the filled states and at the Fermi level can be too high.", "These states are calculated without spin–orbit coupling, which would split Pt 5d."], "structure": {"cell": {"a": 5.55, "b": 4.516, "c": 7.055, "beta": 89.92}, "sites": [["Y", "1a", 0, 0, 0], ["Y", "1a", 0.2136, 0, 0.5017], ["Y", "1b", 0.4966, 0.5, 0.8627], ["Y", "1b", 0.7184, 0.5, 0.3706], ["Pd", "1a", 0.5111, 0, 0.1424], ["Pt", "1a", 0.7003, 0, 0.6415], ["Pt", "1b", 0.0103, 0.5, 0.7286], ["Pt", "1b", 0.2083, 0.5, 0.2248]], "relaxed_in": "r²SCAN", "starting_structure": "a calculated one from the Open Quantum Materials Database"}, "values": {"filled_shells": {"Y 4d": {"electrons_per_atom": 2.0, "centre_eV": -2.62, "lower_mark_eV": -4.8, "upper_mark_eV": -0.3}, "Pd 4d": {"electrons_per_atom": 9.3, "centre_eV": -3.33, "lower_mark_eV": -4.4, "upper_mark_eV": -2.3}, "Pt 5d": {"electrons_per_atom": 9.0, "centre_eV": -3.46, "lower_mark_eV": -4.5, "upper_mark_eV": -2.3}}, "states_at_the_fermi_level_per_eV_per_atom": 0.58, "mean_states_per_eV_per_atom_in_ranges_from_the_fermi_level": {"−1.5 to 0 eV": 0.35, "−0.3 to 0 eV": 0.53, "0 to 0.3 eV": 0.6, "0 to 1.5 eV": 0.68}, "shares_at_the_fermi_level_percent": {"Y 4d": 64, "Pt 5d": 7, "Pd 4d": 2, "the rest": 27}, "states_at_the_fermi_level_per_eV_per_atom_of_its_element": {"Y 4d": 0.75, "Pd 4d": 0.096, "Pt 5d": 0.11}}, "ground_state": {"method": "r²SCAN", "program": "our DFT code", "energy_above_hull_meV_per_atom": 0, "magnetic_order": "none"}, "notes_on_the_results": {"notes": ["Within 1.5 eV of the Fermi level the density of states, per eV and atom and averaged over about 0.1 eV, is highest (0.96) at +1.00 eV. It stays above half of that from −0.47 to +1.38 eV. Within 1.5 eV of the Fermi level it is lowest (0.074) at −1.30 eV."]}, "run_times": {"this_property": ["Our DFT code, r²SCAN single point with density of states (8 atoms, 280 k-points, 1,800-point k-mesh for the density of states): 69 s on 16 vCPUs (AMD EPYC)."]}}